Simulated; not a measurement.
{"formula": "LaSc3(BO3)4", "space_group": "R32", "property": "large polarons", "method": {"name": "r²SCAN, by Fröhlich's model and Feynman's solution of it, from the band masses, the Born charges and the vibrations at Γ", "program": "dft", "known_error": "In our tests on six simple semiconductors and halides, the electrons' coupling lay within 20% of the value that follows from measurements in five (listed by Devreese, arXiv:cond-mat/0004497) and was half of it in CuCl (whose measured phonon we took from memory), and holes, edges of d or f bands and compounds of Pb, Bi or Po weren't tested."}, "notes": ["Masses are in electron masses, at the polar phonons' energy from each band edge, and α is the Fröhlich coupling. The model leaves out short-range forces, which can trap a carrier whatever its α.", "Here k is in the reciprocal vectors of the cell that is given.", "The remaining notes are on the crystal's structure and ground state.", "The gap in r²SCAN is typically 20 to 30% too narrow, by our tests."], "caution": "Some of these results are doubtful; see the notes after them.", "values": {"electron_frohlich_coupling": null, "electron_polaron_binding_meV": null, "electron_polaron_mass_m_e": null, "hole_frohlich_coupling": null, "hole_polaron_binding_meV": null, "hole_polaron_mass_m_e": null, "mean_longitudinal_polar_phonon_meV": null}, "structure": {"cell": {"a": 9.836, "c": 7.971}, "sites": [["La", "3a", 0, 0, 0], ["Sc", "9d", 0.4513, 0, 0], ["B", "3b", 0, 0, 0.5], ["B", "9e", 0.5508, 0, 0.5], ["O", "9e", 0.1403, 0, 0.5], ["O", "9e", 0.4106, 0, 0.5], ["O", "18f", 0.0208, 0.8075, 0.1824]], "relaxed_in": "r²SCAN", "starting_structure": "a calculated one from the Materials Project"}, "ground_state": {"method": "r²SCAN", "program": "dft", "energy_above_hull_meV_per_atom": 0, "magnetic_order": "none"}, "notes_on_the_results": {"notes": ["A polar vibration is so soft that the coupling depends on small errors in the forces. The lowest polar one lies at 29 cm⁻¹, and its kinetic energy is 42% O, 41% La and 14% Sc. Adding (2.5 meV)² to the square of each vibration's energy changes the coupling by more than our limit of 8%.", "ε∞ is 3.50 and ε₀ is too large to be sure of, and 1/ε∞ − 1/ε₀, as a mean over directions, is 0.227. The longitudinal polar modes that screen most lie between 10 and 173 meV. One mean stands for them only roughly. Of all this, only ε∞ counts as a value.", "Electrons, at Γ: the conductivity mass is 16, and α uses ⟨√m⟩² = 19. Summed over the polar modes, α is 17.98, and with a mean phonon of 53 meV the length √(ħ/2mω) is 1.9 Å. The polaron is bound by 1990 meV, and its mass is 46000. With the band's anisotropy, the coupling is taken to add to the polaron's mass as α = 20.01 would in a round band. The polaron's binding and mass are unsure, since so strongly coupled a carrier may well trap itself and hop, which a large polaron's model doesn't describe. None of these numbers for the electrons counts as a value, since they rest on that soft vibration, and since in r²SCAN another valley at a point near k = (0.27, 0.67, 0.23), or a flat stretch of the band, lies within 0.05 eV of their edge, and the model leaves that out.", "Holes, at Γ: the conductivity mass is 1.8, and α uses ⟨√m⟩² = 1.8. Summed over the polar modes, α is 5.68, and with a mean phonon of 52 meV the length √(ħ/2mω) is 6.4 Å. The polaron is bound by 325 meV, and its mass is 9.7. The polaron's binding and mass are unsure, since so strongly coupled a carrier may well trap itself and hop, which a large polaron's model doesn't describe. None of these numbers for the holes counts as a value, since they rest on that soft vibration."]}, "run_times": {"this_property": ["r²SCAN DFPT Γ-point phonons, permittivity and Born charges with their ground state (20 atoms, 54 k-points, 54-point k-mesh for the density and further k-points of its own for the field's response): 2.2 min on 16 vCPUs (Intel Xeon).", "r²SCAN single point with band energies (20 atoms, 54 k-points, bands at 56 k-points): 11 s on 16 vCPUs (AMD EPYC).", "r²SCAN single point with band energies, 3 runs (20 atoms, 54 k-points): from 8 s (bands at 7 k-points) to 10 s (bands at 22 k-points) on 4 vCPUs (AMD EPYC), summing to 27 s.", "Together these used 40 vCPU-minutes."]}}